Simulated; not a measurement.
{"formula": "KNaFe2Br8", "space_group": "P-3", "property": "relaxed structure and formation energy", "method": {"name": "r²SCAN+U+rVV10 (U = 2.5 eV on Fe)", "program": "dft", "known_error": "On oxides and halides with a U in our tests, it missed measured formation enthalpies by 0.03 eV per atom and volumes by 2% on average. Its competing phases and elements may have used any of our builds. Put on one zero, their energies agreed within 0.13 meV per atom in nine of ten, but about one magnetic run in fifty ended in another state."}, "notes": ["A learned potential took the relaxation's first steps, and DFT finished it. No distortion of lower symmetry was looked for, except any that an order of spins or orbitals brings, so the crystal may be unstable against one.", "The hull is built from a list of measured and predicted phases of these elements, in the same method. Most of those were relaxed by a learned potential and then loosely by DFT, which in a few left the potential's cell as it was.", "The energies of the metals with a U, and of O₂, F₂ and Cl₂, each have a shift that is fitted to measured formation enthalpies.", "A label such as Br1 counts that element's sites, in the structure's order.", "The formation energy is relative to bcc K, bcc Na, Fe's fitted energy and solid Br₂.", "Our list of phases has no other structure of this formula, so none was compared.", "Its gap is called direct or indirect in the zone of the magnetic cell, which is twice as large as the crystal's primitive cell and folds its bands.", "In our tests on five chlorides and bromides, the gap in r²SCAN with a U was up to 1.5 eV too narrow.", "r²SCAN+U+rVV10 can choose the wrong magnetic order, or give one to a crystal that really has none."], "caution": "Some of these results are doubtful; see the notes after them.", "values": {"formation_energy_eV_per_atom": -1.058, "energy_above_hull_meV_per_atom": 24, "band_gap_eV": 2.29, "gap_is_direct": false, "least_direct_gap_eV": 2.31, "density_g_per_cm3": 3.55, "volume_Å3_per_atom": 31.68, "magnetic_order": "antiferromagnetic", "kind_of_order_is_decided_in_this_method": true, "net_moment_μB_per_formula_unit": 0.0, "dimensions_of_bonding": 3, "is_polar": false, "nearest_neighbours_Å": {"Fe–Br": 2.35, "Na–Br": 2.9, "K–Br": 3.81}, "neighbours": {"K": "12 Br (6 at 3.81 and 6 at 3.88 Å) [KBr₁₂ cuboctahedron]", "Na": "6 Br at 2.90 Å [NaBr₆ octahedron, angles 85 to 95°]", "Fe": "4 Br at 2.35 Å [FeBr₄ tetrahedron]", "Br1": "1 Fe at 2.35 Å and 3 K at 3.88 Å", "Br2": "1 Fe at 2.35 Å, 1 Na at 2.90 Å and 1 K at 3.81 Å"}, "lowest_mixture_of_other_formulas": [{"formula": "KFeBr4", "space_group": "Pnna", "share_of_atoms": 0.5, "formation_energy_eV_per_atom": -1.126, "structure_is_by_analogy": true}, {"formula": "FeBr3", "space_group": "R-3", "share_of_atoms": 0.333, "formation_energy_eV_per_atom": -0.658, "structure_is_from": "the Materials Project"}, {"formula": "NaBr", "space_group": "Fm-3m", "share_of_atoms": 0.167, "formation_energy_eV_per_atom": -1.8, "structure_is_from": "the Materials Project"}], "energy_above_that_mixture_meV_per_atom": 24}, "structure": {"cell": {"a": 6.713, "c": 9.742}, "sites": [["K", "1a", 0, 0, 0], ["Na", "1b", 0, 0, 0.5], ["Fe", "2d", "1/3", "2/3", 0.2435], ["Br", "2d", "1/3", "2/3", 0.0027], ["Br", "6g", -0.0051, 0.3349, 0.3145]], "relaxed_in": "r²SCAN+U+rVV10 (U = 2.5 eV on Fe)", "before_relaxation": {"source": "a calculated one from the Alexandria database", "space_group": "P-3", "cell": {"a": 6.941, "c": 10.184}, "sites": [["K", "1a", 0, 0, 0], ["Na", "1b", 0, 0, 0.5], ["Fe", "2d", "1/3", "2/3", 0.2401], ["Br", "2d", "1/3", "2/3", 0.0093], ["Br", "6g", 0.013, 0.3383, 0.3098]]}}, "notes_on_the_results": {"notes": ["Through its 6 Br, Na shares corners with 6 Fe. Through its 4 Br, Fe shares corners with 3 Na. That count leaves out K.", "In its magnetic order, a distortion shifts atoms by up to 0.01 Å, which is averaged out in the structure that is given.", "Occupations of the d shells' natural orbitals, out of 1 for each spin, with U = 2.5 eV on Fe: Fe, majority 1.00 × 5 and minority 0.28, 0.26 × 2, 0.12 × 2."]}, "run_times": {"relaxation_and_ground_state": ["The learned potential PET-OMat, first guess at the structure, which DFT may not use (12 atoms): 14 s on 4 vCPUs (Intel Xeon).", "r²SCAN+U+rVV10 single point, 5 runs (12 atoms, 24 k-points, spin-polarised): from 10 s to 12 s (light settings) on 4 vCPUs, summing to 56 s.", "r²SCAN+U+rVV10 single point, 6 runs (24 atoms, 12 k-points, spin-polarised, light settings): 8 to 20 s each on 16 vCPUs (Intel Xeon), summing to 75 s.", "r²SCAN+U+rVV10 relaxation, 4 runs (spin-polarised): from 13 s (12 atoms, 144 k-points, 2 steps) to 76 s (24 atoms, 72 k-points, 4 steps) on 16 vCPUs (Intel Xeon), summing to 2.0 min.", "r²SCAN+U+rVV10 single point (12 atoms, 24 k-points, light settings): 29 s on 4 vCPUs (Intel Xeon).", "r²SCAN+U+rVV10 single point with band energies, 2 runs (24 atoms, 72 k-points, spin-polarised): 48 s (bands at 83 k-points) and 60 s (bands at 77 k-points) on 16 vCPUs.", "Together these used 87 vCPU-minutes."]}}